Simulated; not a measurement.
{"formula": "NaHCl2", "space_group": "R-3m", "property": "Bader charges", "method": {"name": "r²SCAN, with Bader's analysis of the density", "program": "our DFT code", "known_error": "In our tests on over 100 crystals, our DFT code's and VASP's mean charges of an element differed by 0.01 e in the median, and by about 0.3 e at most, in perchlorates, where our DFT code's match a calculation with all the electrons."}, "notes": ["A Bader charge is not an oxidation state: in a salt it's usually smaller, and in an alloy it also counts how the atoms share the space.", "Our own script averages the atoms' charges, and gives any maximum of the density on a bond between two like atoms of a non-metal or metalloid to those atoms.", "The remaining notes are on the crystal's structure and ground state.", "The gap of a halide in r²SCAN is typically 25 to 35% too narrow, by our tests."], "structure": {"cell": {"a": 4.22, "c": 17.721}, "sites": [["Na", "3a", 0, 0, 0], ["H", "3b", 0, 0, 0.5], ["Cl", "6c", 0, 0, 0.4125]], "relaxed_in": "r²SCAN", "starting_structure": "a calculated one from the Alexandria database"}, "values": {"mean_charges_e": {"Na": 0.89, "H": 0.43, "Cl": -0.66}, "mean_basin_volumes_Å3": {"Na": 9.5, "H": 2.8, "Cl": 36.1}}, "ground_state": {"method": "r²SCAN", "program": "our DFT code", "energy_above_hull_meV_per_atom": 28, "magnetic_order": "none"}, "notes_on_the_results": {"notes": ["The basins leave out 7% of the cell, where the density is under 0.001 electrons per bohr³."]}, "run_times": {"this_property": ["Our DFT code, r²SCAN single point with Bader charges (4 atoms, 500 k-points): 7 s on 4 vCPUs (Intel Xeon)."]}}